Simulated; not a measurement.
{"formula": "Hg5SeS4", "space_group": "P3m1", "property": "dielectric response", "method": {"name": "r²SCAN perturbation theory for the field, and r²SCAN+rVV10 finite displacements for the vibrations, at 0 K", "program": "dft", "known_error": "In our tests against measurements, in r²SCAN, electronic permittivities were typically 5% off (81 crystals)."}, "notes": ["HSE06, or a U, can also open a gap in a crystal that is really a metal, and an insulator's response then doesn't apply to it."], "caution": "The crystal's structure or ground state is in some doubt; see the notes after the results.", "structure": {"cell": {"a": 4.202, "c": 34.362}, "sites": [["Hg", "1a", 0, 0, 0], ["Hg", "1a", 0, 0, 0.1965], ["Hg", "1a", 0, 0, 0.3931], ["Hg", "1a", 0, 0, 0.5981], ["Hg", "1a", 0, 0, 0.8033], ["Hg", "1b", "1/3", "2/3", 0.0983], ["Hg", "1b", "1/3", "2/3", 0.2948], ["Hg", "1b", "1/3", "2/3", 0.491], ["Hg", "1b", "1/3", "2/3", 0.696], ["Hg", "1b", "1/3", "2/3", 0.9017], ["Se", "1a", 0, 0, 0.5206], ["Se", "1a", 0, 0, 0.7257], ["S", "1a", 0, 0, 0.1219], ["S", "1a", 0, 0, 0.3185], ["S", "1a", 0, 0, 0.9253], ["S", "1b", "1/3", "2/3", 0.0236], ["S", "1b", "1/3", "2/3", 0.2202], ["S", "1b", "1/3", "2/3", 0.4169], ["S", "1b", "1/3", "2/3", 0.622], ["S", "1b", "1/3", "2/3", 0.827]], "relaxed_in": "r²SCAN+rVV10", "starting_structure": "a calculated one from the Alexandria database"}, "values": {"static_permittivity": null, "electronic_permittivity": null, "ionic_permittivity": null, "refractive_index": null, "principal_refractive_indices": null, "birefringence": null, "reflectance_below_the_gap": null, "electronic_polarisability_Å3_per_formula_unit": null, "static_permittivity_tensor": null, "electronic_permittivity_tensor": null, "born_charges_e": null, "infrared_active_frequencies_cm-1": null, "permittivity_that_each_adds": null, "other_optical_frequencies_cm-1": null, "highest_polar_longitudinal_frequency_cm-1": null}, "ground_state": {"method": "r²SCAN+rVV10", "program": "dft", "energy_above_hull_meV_per_atom": 45, "magnetic_order": "none"}, "notes_on_the_results": {"notes": ["No permittivity is given. In r²SCAN+rVV10 the crystal has no gap, so it screens a steady field completely.", "The crystal has no gap in r²SCAN+rVV10, and a separate run found one of 0.08 eV in HSE06. Band gap in HSE06, with spin–orbit coupling: none, or under 0.05 eV, against 0.08 eV without it.", "The remaining notes are on the crystal's structure and ground state.", "The ground state's bands, in r²SCAN+rVV10, touch or overlap only slightly, and that functional can close a real gap."]}}